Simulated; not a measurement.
{"material": "VGe₂ on AlN(000-1)", "family": "contacts to nitride semiconductors", "design": {"semiconductor": "AlN", "face": "(000-1)", "contact": "VGe2"}, "name": "VGe₂ on AlN(000-1)", "semiconductor": "AlN", "semiconductor_face": "(000-1)", "contact": "VGe2", "contact_structure": "CrSi₂ type", "contact_space_group": "P6_222", "spin": "none, so any magnetic order is left out", "terminating_element": null, "segregated_element": null, "method": "Periodic cells of alternating semiconductor and contact, each with two interfaces and its own orientation of the contact, which takes the strain. The learned potential PET-MAD chose each cell's endings and arrangement. Our DFT code then relaxed all but the semiconductor's middle in r²SCAN (PAW, 480 eV). A barrier joins r²SCAN's Fermi level to the bulk's HSE06 band edges through the electrostatic potential in that middle, with spin–orbit coupling in the valence edge. It is the named face's, and the interface energy is the mean of that face's and the opposite one's. The interface energy is against the bulk semiconductor and the strained contact, whose strain energy is the learned potential's, at the chemical potentials given, which are in the middle of any range that is left free, and against the pure element for any added atoms. That with no reservoir has each cell at the potentials that favour it least, of those that the two crystals allow. A relaxation has settled once its forces are under 0.12 eV/Å and the next step promises under 0.03 eV, or once they are under 0.35 eV/Å and two steps have gained under 0.03 eV.", "check_against_measurements": {"summary": "This method failed its comparison with measurements on such contacts. Against published electron barriers of 13 contacts on GaN and AlN, it was 1.16 eV off (root mean square), though studies of n-type and p-type layers differ by more than that among themselves. Within one study, the difference between two contacts was 1.00 eV off, which is worse than the 0.42 eV of predicting none. AlGaN₂, BN, most compounds and interface energies are unchecked. That comparison came before the search was made to favour stoichiometric faces, and a rerun of most of its cases was still worse than predicting none. The calculated gaps of GaN and AlN are 3.15 and 5.61 eV, against a measured 3.43 (Liu et al., MRS Proceedings) and 6.02 (Physical Review B 82, 075208, 2010). So these values are this method's, and aren't known to be a real contact's.", "properties": {}}, "notes": ["on this polar face the barrier is rough, as the potential's slope in the semiconductor's middle is followed in a straight line to the face", "every interface is clean and at 0 K; the search lets the outer 3 to 4 Å of each crystal mix, which for a reactive metal can take up most or all of the contact, as that may be only 11 Å thick", "the search is short and can miss the lowest arrangement, and the barriers have no image lowering or band bending", "the k-mesh is shifted to leave out the zone's centre, so states at a band's very edge aren't sampled; a negative barrier means that the Fermi level lies in the band, and its size is rough", "VASP supplied the band edges' small steps from the k-mesh to the true extrema, and the spin–orbit shift", "in choosing the cells, any more or less N than a stoichiometric face has was priced at whichever end of the semiconductor's range of chemical potentials favours it least", "the search could add or remove outer atoms, so the element that meets the contact needn't be the one that usually ends this face"], "electron_barrier_eV": 2.5, "hole_barrier_eV": 3.11, "hse06_band_gap_eV": 5.61, "interface_energy_J_per_m2": 2.32, "interface_energy_with_no_reservoir_J_per_m2": 2.36, "values_are": "means over the cells", "cells_without_a_result": 0, "barrier_standard_error_eV": 0.16, "barrier_standard_error_is": "from the 0.27 eV by which such a contact's cells usually scatter", "chemical_potentials_against_the_elements_eV": {"Al": -1.63, "N": -1.63, "V": -0.19, "Ge": -0.1}, "cells": [{"contact_face": "(0001)", "contact_strains_percent": [-0.7, -0.7], "area_angstrom2": 58.5, "formula": "Al63Ge51N63V27", "electron_barrier_eV": 2.37, "hole_barrier_eV": 3.24, "interface_energy_J_per_m2": 2.27, "rough_electron_barrier_at_the_opposite_face_eV": 2.58, "k_mesh": [4, 4, 1], "largest_force_eV_per_angstrom": 0.064, "relaxation_settled": true, "thickest_mixed_layer_angstrom": 0.0, "contact_atoms": 78, "contact_atoms_over_3.6_angstrom_from_the_semiconductors": 62, "structure_from_the_learned_potential": {"lattice_angstrom": [[-7.765, -2.69, 0.0], [-1.553, -8.069, 0.0], [0.34, 2.847, 42.402]], "species": ["Ge", "Ge", "Ge", "Ge", "V", "Ge", "V", "Ge", "V", "V", "V", "V", "Ge", "Ge", "Ge", "Ge", "Ge", "Ge", "Al", "Al", "Al", "Al", "Al", "Al", "Al", "N", "N", "N", "N", "N", "N", "N", "Al", "Al", "Al", "Al", "Al", "Al", "Al", "N", "N", "N", "N", "N", "N", "N", "Al", "Al", "Al", "Al", "Al", "Al", "Al", "N", "N", "N", "N", "N", "N", "N", "Al", "Al", "Al", "Al", "Al", "Al", "Al", "N", "N", "N", "N", "N", "N", "N", "Al", "Al", "Al", "Al", "Al", "Al", "Al", "N", "N", "N", "N", "N", "N", "N", "Al", "Al", "Al", "Al", "Al", "Al", "Al", "N", "N", "N", "N", "N", "N", "N", "Al", "Al", "Al", "Al", "Al", "Al", "Al", "N", "N", "N", "N", "N", "N", "N", "Al", "Al", "Al", "Al", "Al", "Al", "Al", "N", "N", "N", "N", "N", "N", "N", "Al", "Al", "Al", "Al", "Al", "Al", "Al", "N", "N", "N", "N", "N", "N", "N", "Ge", "Ge", "Ge", "Ge", "V", "V", "V", "Ge", "V", "Ge", "Ge", "Ge", "Ge", "V", "V", "Ge", "Ge", "Ge", "Ge", "Ge", "Ge", "V", "V", "V", "Ge", "Ge", "Ge", "Ge", "Ge", "Ge", "V", "V", "V", "Ge", "Ge", "Ge", "Ge", "Ge", "Ge", "V", "V", "V", "Ge", "Ge", "Ge", "Ge", "Ge", "Ge", "V", "V", "V", "Ge", "Ge", "Ge", "Ge", "Ge", "Ge", "V", "V", "V"], "cartesian_positions_angstrom": [[-8.54, -9.205, -15.045], [-7.534, -3.928, -15.012], [-2.874, -4.769, -15.015], [-2.331, -1.993, -14.99], [-4.937, -2.956, -15.05], [-5.444, -5.621, -14.971], [-8.037, -6.55, -15.026], [-5.956, -8.359, -14.973], [-3.367, -7.431, -14.989], [-7.251, -2.509, -13.046], [-2.623, -3.394, -13.012], [-5.705, -6.988, -12.906], [-8.238, -7.949, -12.793], [-4.627, -1.697, -12.761], [-3.099, -6.014, -12.735], [-5.24, -4.234, -12.733], [-7.861, -5.324, -12.705], [-3.57, -8.65, -12.648], [-1.573, -8.072, -10.313], [-1.57, -2.703, -10.3], [-6.228, -5.369, -10.295], [-4.616, -8.077, -10.242], [-4.649, -2.697, -10.251], [-7.779, -8.082, -10.222], [-3.104, -5.379, -10.159], [-6.199, -7.177, -9.742], [-7.778, -4.484, -9.696], [-4.673, -4.491, -9.668], [-7.767, -9.875, -9.681], [-3.103, -1.795, -9.656], [-3.093, -7.172, -9.629], [-1.552, -4.48, -9.646], [-7.772, -4.482, -7.76], [-6.204, -7.172, -7.757], [-7.768, -9.873, -7.749], [-4.669, -4.483, -7.73], [-3.104, -1.796, -7.735], [-3.098, -7.178, -7.72], [-1.551, -4.473, -7.724], [-7.756, -8.072, -7.196], [-6.22, -5.386, -7.19], [-4.663, -8.069, -7.18], [-4.66, -2.692, -7.177], [-3.108, -5.376, -7.177], [-1.55, -2.685, -7.169], [-7.76, -2.697, -7.17], [-7.76, -8.071, -5.268], [-6.215, -5.383, -5.266], [-4.66, -2.69, -5.261], [-4.661, -8.069, -5.261], [-3.106, -5.379, -5.259], [-1.55, -2.687, -5.258], [0.004, -0.004, -5.26], [-1.551, -4.485, -4.693], [-7.763, -4.485, -4.684], [-7.765, -9.862, -4.689], [-6.213, -7.174, -4.689], [-4.662, -4.485, -4.691], [-3.107, -1.794, -4.688], [-3.106, -7.174, -4.691], [-1.553, -4.483, -2.781], [-7.765, -4.483, -2.781], [-7.765, -9.863, -2.781], [-6.212, -7.173, -2.781], [-4.659, -4.483, -2.781], [-3.106, -1.793, -2.781], [-3.106, -7.173, -2.781], [-7.765, -8.069, -2.193], [-6.212, -5.38, -2.193], [-4.659, -2.69, -2.193], [-4.659, -8.069, -2.193], [-3.106, -5.38, -2.193], [-1.553, -2.69, -2.193], [0.0, 0.0, -2.193], [-7.765, -8.069, -0.294], [-6.212, -5.38, -0.294], [-4.659, -2.69, -0.294], [-4.659, -8.069, -0.294], [-3.106, -5.38, -0.294], [-1.553, -2.69, -0.294], [0.0, 0.0, -0.294], [-1.553, -4.483, 0.294], [-7.765, -4.483, 0.294], [-7.765, -9.863, 0.294], [-6.212, -7.173, 0.294], [-4.659, -4.483, 0.294], [-3.106, -1.793, 0.294], [-3.106, -7.173, 0.294], [-1.553, -4.483, 2.193], [-7.765, -4.483, 2.193], [-7.765, -9.863, 2.193], [-6.212, -7.173, 2.193], [-4.659, -4.483, 2.193], [-3.106, -1.793, 2.193], [-3.106, -7.173, 2.193], [-7.765, -8.069, 2.781], [-6.212, -5.38, 2.781], [-4.659, -2.69, 2.781], [-4.659, -8.069, 2.781], [-3.106, -5.38, 2.781], [-1.553, -2.69, 2.781], [0.0, 0.0, 2.781], [-7.764, -8.067, 4.676], [-6.21, -5.381, 4.674], [-4.656, -2.689, 4.675], [-4.657, -8.069, 4.665], [-3.105, -5.379, 4.675], [-1.555, -2.687, 4.671], [0.0, -0.002, 4.672], [-1.555, -4.476, 5.283], [-7.768, -4.487, 5.281], [-7.766, -9.864, 5.275], [-6.203, -7.176, 5.284], [-4.659, -4.484, 5.282], [-3.104, -1.786, 5.29], [-3.109, -7.177, 5.282], [-7.764, -9.864, 7.158], [-4.657, -4.485, 7.166], [-7.776, -4.487, 7.164], [-3.111, -7.181, 7.164], [-6.198, -7.179, 7.167], [-1.558, -4.469, 7.169], [-3.102, -1.778, 7.177], [-7.761, -8.062, 7.744], [-4.648, -2.684, 7.767], [-3.102, -5.395, 7.769], [-6.221, -5.386, 7.769], [-0.007, -0.004, 7.774], [-1.563, -2.672, 7.819], [-4.648, -8.066, 7.858], [-7.775, -8.082, 9.603], [-6.216, -5.403, 9.634], [-4.658, -2.675, 9.639], [-3.096, -5.408, 9.641], [-9.302, -10.744, 9.642], [-1.594, -2.667, 9.714], [-4.628, -8.072, 9.773], [-4.651, -4.515, 10.149], [-1.566, -4.472, 10.181], [-7.758, -9.855, 10.185], [-7.761, -4.493, 10.259], [-6.224, -7.175, 10.28], [-3.057, -7.169, 10.395], [-3.14, -1.791, 10.422], [-4.781, -4.233, 12.066], [-7.437, -4.059, 12.118], [-1.399, -4.637, 12.137], [-6.649, -7.537, 12.149], [-7.747, -9.899, 12.243], [-2.402, -7.001, 12.27], [-3.744, -1.934, 12.348], [-6.018, -5.595, 14.12], [-3.171, -4.609, 14.106], [-2.195, -1.999, 14.219], [-3.698, -7.342, 14.243], [-8.703, -8.808, 14.351], [-5.146, -2.813, 14.373], [-6.019, -8.312, 14.374], [-7.719, -3.552, 14.454], [-6.354, -9.55, 16.515], [-7.952, -5.148, 16.362], [-3.366, -5.917, 16.382], [-5.914, -6.817, 16.456], [-9.012, -10.336, 16.505], [-2.733, -3.289, 16.358], [-8.466, -7.737, 16.59], [-3.814, -8.604, 16.499], [-5.376, -4.144, 16.52], [-7.413, -8.623, 18.687], [-1.198, -1.481, 18.602], [-4.327, -5.048, 18.646], [-4.84, -7.72, 18.654], [-6.421, -3.255, 18.653], [-1.766, -4.128, 18.659], [-3.798, -2.364, 18.656], [-6.92, -5.936, 18.681], [-2.275, -6.812, 18.666], [-8.217, -6.389, 20.838], [-3.552, -7.285, 20.836], [-5.103, -2.802, 20.83], [-2.502, -1.895, 20.818], [-5.62, -5.489, 20.841], [-8.734, -9.074, 20.843], [-6.134, -8.178, 20.85], [-7.698, -3.693, 20.843], [-3.039, -4.59, 20.848], [-6.403, -9.524, 23.024], [-7.955, -5.042, 23.023], [-3.3, -5.934, 23.021], [-5.873, -6.833, 23.03], [-8.978, -10.425, 23.026], [-2.771, -3.236, 23.017], [-8.468, -7.726, 23.019], [-3.81, -8.625, 23.018], [-5.363, -4.14, 23.02], [-7.451, -8.622, 25.21], [-1.228, -1.445, 25.21], [-4.334, -5.032, 25.223], [-4.831, -7.734, 25.218], [-6.385, -3.256, 25.221], [-1.749, -4.154, 25.204], [-3.817, -2.354, 25.198], [-6.912, -5.931, 25.196], [-2.265, -6.832, 25.176]]}, "structure_relaxed_in_r2scan": {"lattice_angstrom": [[-7.765, -2.69, 0.0], [-1.553, -8.069, 0.0], [0.347, 2.88, 42.487]], "species": ["Ge", "Ge", "Ge", "Ge", "V", "Ge", "V", "Ge", "V", "V", "V", "V", "Ge", "Ge", "Ge", "Ge", "Ge", "Ge", "Al", "Al", "Al", "Al", "Al", "Al", "Al", "N", "N", "N", "N", "N", "N", "N", "Al", "Al", "Al", "Al", "Al", "Al", "Al", "N", "N", "N", "N", "N", "N", "N", "Al", "Al", "Al", "Al", "Al", "Al", "Al", "N", "N", "N", "N", "N", "N", "N", "Al", "Al", "Al", "Al", "Al", "Al", "Al", "N", "N", "N", "N", "N", "N", "N", "Al", "Al", "Al", "Al", "Al", "Al", "Al", "N", "N", "N", "N", "N", "N", "N", "Al", "Al", "Al", "Al", "Al", "Al", "Al", "N", "N", "N", "N", "N", "N", "N", "Al", "Al", "Al", "Al", "Al", "Al", "Al", "N", "N", "N", "N", "N", "N", "N", "Al", "Al", "Al", "Al", "Al", "Al", "Al", "N", "N", "N", "N", "N", "N", "N", "Al", "Al", "Al", "Al", "Al", "Al", "Al", "N", "N", "N", "N", "N", "N", "N", "Ge", "Ge", "Ge", "Ge", "V", "V", "V", "Ge", "V", "Ge", "Ge", "Ge", "Ge", "V", "V", "Ge", "Ge", "Ge", "Ge", "Ge", "Ge", "V", "V", "V", "Ge", "Ge", "Ge", "Ge", "Ge", "Ge", "V", "V", "V", "Ge", "Ge", "Ge", "Ge", "Ge", "Ge", "V", "V", "V", "Ge", "Ge", "Ge", "Ge", "Ge", "Ge", "V", "V", "V", "Ge", "Ge", "Ge", "Ge", "Ge", "Ge", "V", "V", "V"], "cartesian_positions_angstrom": [[-8.589, -9.217, -15.056], [-7.568, -3.965, -15.04], [-2.886, -4.799, -15.022], [-2.372, -2.001, -14.993], [-4.981, -2.967, -15.062], [-5.484, -5.616, -14.978], [-8.066, -6.584, -15.054], [-5.985, -8.381, -14.993], [-3.39, -7.452, -14.96], [-7.266, -2.555, -13.094], [-2.685, -3.427, -13.033], [-5.76, -7.012, -12.922], [-8.295, -7.99, -12.765], [-4.655, -1.692, -12.768], [-3.212, -6.002, -12.658], [-5.268, -4.209, -12.719], [-7.89, -5.365, -12.736], [-3.576, -8.675, -12.615], [-1.58, -8.051, -10.336], [-1.558, -2.69, -10.319], [-6.207, -5.368, -10.331], [-4.608, -8.065, -10.267], [-4.657, -2.691, -10.292], [-7.771, -8.064, -10.249], [-3.11, -5.395, -10.183], [-6.195, -7.172, -9.718], [-7.762, -4.477, -9.7], [-4.664, -4.482, -9.654], [-7.764, -9.858, -9.678], [-3.105, -1.795, -9.666], [-3.094, -7.175, -9.59], [-1.555, -4.475, -9.655], [-7.762, -4.478, -7.788], [-6.201, -7.169, -7.778], [-7.764, -9.865, -7.773], [-4.662, -4.48, -7.753], [-3.104, -1.793, -7.766], [-3.095, -7.178, -7.722], [-1.551, -4.472, -7.75], [-7.757, -8.065, -7.186], [-6.215, -5.382, -7.181], [-4.663, -8.07, -7.166], [-4.658, -2.687, -7.171], [-3.104, -5.372, -7.161], [-1.547, -2.68, -7.173], [-7.751, -2.696, -7.16], [-7.76, -8.068, -5.277], [-6.214, -5.38, -5.276], [-4.658, -2.688, -5.272], [-4.661, -8.07, -5.268], [-3.105, -5.376, -5.265], [-1.549, -2.685, -5.273], [0.007, -0.003, -5.266], [-1.549, -4.481, -4.683], [-7.762, -4.484, -4.677], [-7.761, -9.859, -4.68], [-6.212, -7.171, -4.68], [-4.661, -4.482, -4.681], [-3.104, -1.794, -4.68], [-3.104, -7.173, -4.682], [-1.553, -4.483, -2.781], [-7.765, -4.483, -2.781], [-7.765, -9.863, -2.781], [-6.212, -7.173, -2.781], [-4.659, -4.483, -2.781], [-3.106, -1.793, -2.781], [-3.106, -7.173, -2.781], [-7.765, -8.069, -2.193], [-6.212, -5.38, -2.193], [-4.659, -2.69, -2.193], [-4.659, -8.069, -2.193], [-3.106, -5.38, -2.193], [-1.553, -2.69, -2.193], [0.0, 0.0, -2.193], [-7.765, -8.069, -0.294], [-6.212, -5.38, -0.294], [-4.659, -2.69, -0.294], [-4.659, -8.069, -0.294], [-3.106, -5.38, -0.294], [-1.553, -2.69, -0.294], [0.0, 0.0, -0.294], [-1.553, -4.483, 0.294], [-7.765, -4.483, 0.294], [-7.765, -9.863, 0.294], [-6.212, -7.173, 0.294], [-4.659, -4.483, 0.294], [-3.106, -1.793, 0.294], [-3.106, -7.173, 0.294], [-1.553, -4.483, 2.193], [-7.765, -4.483, 2.193], [-7.765, -9.863, 2.193], [-6.212, -7.173, 2.193], [-4.659, -4.483, 2.193], [-3.106, -1.793, 2.193], [-3.106, -7.173, 2.193], [-7.765, -8.069, 2.781], [-6.212, -5.38, 2.781], [-4.659, -2.69, 2.781], [-4.659, -8.069, 2.781], [-3.106, -5.38, 2.781], [-1.553, -2.69, 2.781], [0.0, 0.0, 2.781], [-7.762, -8.071, 4.686], [-6.207, -5.382, 4.68], [-4.655, -2.691, 4.685], [-4.653, -8.072, 4.67], [-3.103, -5.381, 4.683], [-1.552, -2.69, 4.677], [0.003, -0.004, 4.679], [-1.552, -4.478, 5.272], [-7.763, -4.489, 5.269], [-7.764, -9.867, 5.268], [-6.198, -7.178, 5.267], [-4.655, -4.486, 5.272], [-3.099, -1.788, 5.276], [-3.105, -7.179, 5.269], [-7.758, -9.871, 7.17], [-4.649, -4.49, 7.175], [-7.768, -4.49, 7.166], [-3.102, -7.188, 7.165], [-6.191, -7.184, 7.162], [-1.55, -4.473, 7.174], [-3.095, -1.782, 7.176], [-7.752, -8.065, 7.715], [-4.638, -2.69, 7.74], [-3.093, -5.402, 7.743], [-6.215, -5.394, 7.746], [-0.002, -0.012, 7.755], [-1.555, -2.676, 7.791], [-4.645, -8.068, 7.824], [-7.756, -8.09, 9.596], [-6.212, -5.411, 9.633], [-4.648, -2.674, 9.641], [-3.083, -5.415, 9.638], [-9.289, -10.748, 9.658], [-1.573, -2.671, 9.711], [-4.623, -8.071, 9.762], [-4.644, -4.518, 10.097], [-1.546, -4.478, 10.133], [-7.747, -9.856, 10.13], [-7.747, -4.497, 10.24], [-6.216, -7.182, 10.254], [-3.058, -7.172, 10.355], [-3.117, -1.793, 10.374], [-4.751, -4.191, 12.017], [-7.376, -4.066, 12.115], [-1.404, -4.705, 12.101], [-6.619, -7.585, 12.146], [-7.731, -9.899, 12.237], [-2.441, -7.021, 12.26], [-3.703, -1.948, 12.3], [-5.95, -5.564, 14.141], [-3.184, -4.621, 14.046], [-2.261, -1.982, 14.24], [-3.682, -7.312, 14.265], [-8.704, -8.816, 14.336], [-5.159, -2.783, 14.348], [-5.976, -8.297, 14.412], [-7.764, -3.511, 14.442], [-6.411, -9.556, 16.523], [-7.99, -5.143, 16.325], [-3.386, -5.899, 16.391], [-5.963, -6.798, 16.466], [-9.042, -10.341, 16.509], [-2.762, -3.272, 16.362], [-8.503, -7.717, 16.602], [-3.872, -8.604, 16.478], [-5.421, -4.14, 16.525], [-7.449, -8.615, 18.707], [-1.23, -1.473, 18.61], [-4.355, -5.035, 18.662], [-4.875, -7.696, 18.664], [-6.45, -3.233, 18.676], [-1.794, -4.101, 18.678], [-3.833, -2.35, 18.673], [-6.952, -5.919, 18.688], [-2.296, -6.785, 18.663], [-8.249, -6.368, 20.868], [-3.588, -7.266, 20.864], [-5.14, -2.778, 20.864], [-2.524, -1.881, 20.847], [-5.644, -5.475, 20.869], [-8.757, -9.071, 20.874], [-6.165, -8.157, 20.875], [-7.728, -3.686, 20.874], [-3.068, -4.58, 20.877], [-6.433, -9.509, 23.069], [-7.988, -5.033, 23.067], [-3.333, -5.924, 23.064], [-5.894, -6.819, 23.072], [-9.003, -10.41, 23.067], [-2.794, -3.222, 23.059], [-8.499, -7.72, 23.053], [-3.838, -8.608, 23.059], [-5.387, -4.129, 23.061], [-7.486, -8.609, 25.27], [-1.264, -1.433, 25.266], [-4.362, -5.016, 25.291], [-4.849, -7.717, 25.284], [-6.396, -3.238, 25.282], [-1.768, -4.144, 25.27], [-3.84, -2.345, 25.255], [-6.937, -5.914, 25.256], [-2.294, -6.828, 25.236]]}}, {"contact_face": "(0001)", "contact_strains_percent": [-0.7, -0.7], "area_angstrom2": 58.5, "formula": "Al63Ge45N63V25", "electron_barrier_eV": 2.39, "hole_barrier_eV": 3.21, "interface_energy_J_per_m2": 2.29, "rough_electron_barrier_at_the_opposite_face_eV": 2.55, "k_mesh": [4, 4, 1], "largest_force_eV_per_angstrom": 0.067, "relaxation_settled": true, "thickest_mixed_layer_angstrom": 0.0, "contact_atoms": 70, "contact_atoms_over_3.6_angstrom_from_the_semiconductors": 54, "structure_from_the_learned_potential": {"lattice_angstrom": [[6.212, 5.38, 0.0], [-7.765, 2.69, 0.0], [-2.502, -1.619, 40.275]], "species": ["Ge", "Ge", "Ge", "V", "Ge", "Ge", "Ge", "V", "V", "V", "V", "V", "Ge", "Ge", "Ge", "Ge", "Ge", "Ge", "Al", "Al", "Al", "Al", "Al", "Al", "Al", "N", "N", "N", "N", "N", "N", "N", "Al", "Al", "Al", "Al", "Al", "Al", "Al", "N", "N", "N", "N", "N", "N", "N", "Al", "Al", "Al", "Al", "Al", "Al", "Al", "N", "N", "N", "N", "N", "N", "N", "Al", "Al", "Al", "Al", "Al", "Al", "Al", "N", "N", "N", "N", "N", "N", "N", "Al", "Al", "Al", "Al", "Al", "Al", "Al", "N", "N", "N", "N", "N", "N", "N", "Al", "Al", "Al", "Al", "Al", "Al", "Al", "N", "N", "N", "N", "N", "N", "N", "Al", "Al", "Al", "Al", "Al", "Al", "Al", "N", "N", "N", "N", "N", "N", "N", "Al", "Al", "Al", "Al", "Al", "Al", "Al", "N", "N", "N", "N", "N", "N", "N", "Al", "Al", "Al", "Al", "Al", "Al", "Al", "N", "N", "N", "N", "N", "N", "N", "Ge", "Ge", "Ge", "V", "V", "V", "V", "V", "Ge", "V", "Ge", "Ge", "Ge", "Ge", "Ge", "V", "Ge", "Ge", "Ge", "Ge", "Ge", "Ge", "V", "V", "V", "Ge", "Ge", "Ge", "Ge", "Ge", "Ge", "V", "V", "V", "Ge", "Ge", "Ge", "Ge", "Ge", "Ge", "V", "V", "V", "Ge", "Ge", "Ge", "Ge", "Ge", "Ge", "V", "V", "V"], "cartesian_positions_angstrom": [[-3.846, 1.515, -15.042], [2.903, 4.098, -15.012], [-1.753, 3.252, -15.007], [0.317, 5.06, -15.045], [-2.287, 6.027, -14.985], [-6.425, 2.353, -14.976], [0.814, 2.401, -14.971], [-4.356, 4.16, -15.022], [-1.261, 0.598, -14.986], [2.628, 5.514, -13.048], [-2.005, 4.629, -13.003], [1.078, 1.034, -12.908], [-4.155, 2.776, -12.781], [0.007, 6.319, -12.759], [0.62, 3.776, -12.729], [-1.548, 2.003, -12.729], [-4.536, 5.4, -12.707], [5.17, 4.753, -12.648], [3.124, 5.38, -10.313], [-3.082, 5.365, -10.297], [1.573, 2.701, -10.289], [-0.009, 5.373, -10.246], [6.172, 5.372, -10.24], [-4.643, 2.676, -10.213], [-1.554, 2.694, -10.162], [-6.223, 3.583, -9.737], [3.124, 3.586, -9.696], [1.556, 6.264, -9.671], [0.016, 3.578, -9.666], [-1.554, 6.275, -9.651], [-1.564, 0.898, -9.632], [-3.105, 3.59, -9.641], [3.113, 3.587, -7.76], [-6.219, 3.587, -7.754], [1.556, 6.267, -7.745], [-1.56, 0.891, -7.722], [-1.555, 6.273, -7.732], [0.01, 3.586, -7.729], [-3.107, 3.595, -7.721], [1.562, 2.684, -7.19], [-4.668, 2.688, -7.193], [0.005, 0.001, -7.18], [0.002, 5.377, -7.176], [-1.55, 2.692, -7.175], [3.102, 5.372, -7.17], [-3.109, 5.384, -7.168], [-4.662, 2.688, -5.266], [-3.108, 5.382, -5.258], [-1.551, 2.69, -5.258], [0.002, 5.38, -5.261], [0.003, -0.0, -5.262], [1.558, 2.688, -5.266], [3.105, 5.376, -5.259], [-6.211, 3.586, -4.691], [3.104, 3.585, -4.685], [-3.109, 3.585, -4.693], [-1.552, 6.276, -4.689], [-1.552, 0.895, -4.691], [0.004, 3.584, -4.692], [1.553, 6.277, -4.69], [-6.212, 3.586, -2.781], [3.106, 3.586, -2.781], [-3.106, 3.586, -2.781], [-1.553, 6.276, -2.781], [-1.553, 0.897, -2.781], [0.0, 3.586, -2.781], [1.553, 6.276, -2.781], [-4.659, 2.69, -2.193], [-3.106, 5.38, -2.193], [-1.553, 2.69, -2.193], [0.0, 5.38, -2.193], [0.0, 0.0, -2.193], [1.553, 2.69, -2.193], [3.106, 5.38, -2.193], [-4.659, 2.69, -0.294], [-3.106, 5.38, -0.294], [-1.553, 2.69, -0.294], [0.0, 5.38, -0.294], [0.0, 0.0, -0.294], [1.553, 2.69, -0.294], [3.106, 5.38, -0.294], [-6.212, 3.586, 0.294], [3.106, 3.586, 0.294], [-3.106, 3.586, 0.294], [-1.553, 6.276, 0.294], [-1.553, 0.897, 0.294], [0.0, 3.586, 0.294], [1.553, 6.276, 0.294], [-6.212, 3.586, 2.193], [3.106, 3.586, 2.193], [-3.106, 3.586, 2.193], [-1.553, 6.276, 2.193], [-1.553, 0.897, 2.193], [0.0, 3.586, 2.193], [1.553, 6.276, 2.193], [-4.659, 2.69, 2.781], [-3.106, 5.38, 2.781], [-1.553, 2.69, 2.781], [0.0, 5.38, 2.781], [0.0, 0.0, 2.781], [1.553, 2.69, 2.781], [3.106, 5.38, 2.781], [-4.656, 2.694, 4.672], [-3.108, 5.38, 4.663], [-1.55, 2.691, 4.675], [-0.0, 5.38, 4.68], [0.001, -0.001, 4.67], [1.554, 2.687, 4.667], [3.106, 5.378, 4.679], [-6.212, 3.587, 5.28], [3.105, 3.575, 5.283], [-3.104, 3.595, 5.282], [-1.566, 6.276, 5.282], [-1.548, 0.896, 5.277], [0.008, 3.58, 5.284], [1.553, 6.284, 5.279], [-1.544, 0.892, 7.16], [1.553, 6.293, 7.167], [-1.574, 6.277, 7.166], [-6.207, 3.59, 7.164], [0.01, 3.576, 7.17], [-3.107, 3.606, 7.167], [3.102, 3.564, 7.169], [-0.016, 5.381, 7.728], [3.11, 5.359, 7.729], [-1.562, 2.694, 7.761], [-4.652, 2.722, 7.784], [-7.748, 2.686, 7.789], [1.563, 2.673, 7.836], [-3.118, 5.384, 7.857], [-0.021, 5.401, 9.578], [3.104, 5.355, 9.581], [-1.567, 2.69, 9.625], [-1.523, 8.056, 9.671], [-4.651, 2.742, 9.671], [1.577, 2.64, 9.743], [-3.14, 5.387, 9.771], [1.559, 6.3, 10.049], [0.011, 3.587, 10.151], [-1.547, 0.876, 10.136], [-1.56, 6.268, 10.305], [-3.083, 3.577, 10.377], [-6.214, 3.538, 10.421], [3.069, 3.63, 10.418], [1.487, 6.396, 11.993], [-0.044, 3.937, 12.031], [-1.787, 0.874, 12.073], [-1.435, 6.108, 12.254], [-2.649, 3.385, 12.335], [2.76, 4.257, 12.323], [-6.366, 2.851, 12.378], [4.82, 4.817, 14.227], [2.694, 2.8, 14.222], [-4.496, 2.965, 14.33], [-2.545, 4.905, 14.281], [0.54, 1.337, 14.318], [-0.272, 6.602, 14.364], [-1.971, 2.111, 14.385], [2.233, 5.614, 14.412], [0.096, 3.898, 14.451], [-1.676, 7.037, 16.496], [1.468, 3.451, 16.51], [-3.25, 2.557, 16.55], [-5.84, 3.455, 16.508], [3.535, 5.212, 16.534], [-1.209, 4.356, 16.516], [-0.654, 1.653, 16.551], [0.916, 6.134, 16.556], [-3.753, 5.253, 16.548], [-1.68, 0.765, 18.724], [-0.138, 5.232, 18.704], [-4.791, 4.338, 18.709], [-4.266, 1.642, 18.726], [-2.706, 6.143, 18.715], [0.402, 2.56, 18.704], [-6.858, 2.55, 18.714], [2.463, 4.344, 18.723], [-2.198, 3.452, 18.724], [-0.388, 6.584, 20.894], [2.717, 2.995, 20.9], [-1.939, 2.102, 20.902], [0.658, 1.21, 20.9], [2.211, 5.686, 20.907], [-2.456, 4.798, 20.899], [-4.527, 3.002, 20.892], [4.79, 4.796, 20.897], [0.133, 3.899, 20.893], [-1.692, 7.035, 23.09], [1.419, 3.451, 23.094], [-3.241, 2.549, 23.084], [-5.802, 3.445, 23.096], [3.505, 5.236, 23.105], [-1.155, 4.336, 23.075], [-0.647, 1.646, 23.066], [0.911, 6.142, 23.063], [-3.752, 5.244, 23.069]]}, "structure_relaxed_in_r2scan": {"lattice_angstrom": [[6.212, 5.38, 0.0], [-7.765, 2.69, 0.0], [-2.466, -1.704, 40.352]], "species": ["Ge", "Ge", "Ge", "V", "Ge", "Ge", "Ge", "V", "V", "V", "V", "V", "Ge", "Ge", "Ge", "Ge", "Ge", "Ge", "Al", "Al", "Al", "Al", "Al", "Al", "Al", "N", "N", "N", "N", "N", "N", "N", "Al", "Al", "Al", "Al", "Al", "Al", "Al", "N", "N", "N", "N", "N", "N", "N", "Al", "Al", "Al", "Al", "Al", "Al", "Al", "N", "N", "N", "N", "N", "N", "N", "Al", "Al", "Al", "Al", "Al", "Al", "Al", "N", "N", "N", "N", "N", "N", "N", "Al", "Al", "Al", "Al", "Al", "Al", "Al", "N", "N", "N", "N", "N", "N", "N", "Al", "Al", "Al", "Al", "Al", "Al", "Al", "N", "N", "N", "N", "N", "N", "N", "Al", "Al", "Al", "Al", "Al", "Al", "Al", "N", "N", "N", "N", "N", "N", "N", "Al", "Al", "Al", "Al", "Al", "Al", "Al", "N", "N", "N", "N", "N", "N", "N", "Al", "Al", "Al", "Al", "Al", "Al", "Al", "N", "N", "N", "N", "N", "N", "N", "Ge", "Ge", "Ge", "V", "V", "V", "V", "V", "Ge", "V", "Ge", "Ge", "Ge", "Ge", "Ge", "V", "Ge", "Ge", "Ge", "Ge", "Ge", "Ge", "V", "V", "V", "Ge", "Ge", "Ge", "Ge", "Ge", "Ge", "V", "V", "V", "Ge", "Ge", "Ge", "Ge", "Ge", "Ge", "V", "V", "V", "Ge", "Ge", "Ge", "Ge", "Ge", "Ge", "V", "V", "V"], "cartesian_positions_angstrom": [[-3.848, 1.582, -15.072], [2.905, 4.165, -15.04], [-1.776, 3.338, -15.031], [0.295, 5.153, -15.092], [-2.317, 6.12, -15.022], [-6.425, 2.444, -15.028], [0.796, 2.498, -15.001], [-4.355, 4.233, -15.033], [-1.277, 0.68, -14.959], [2.566, 5.572, -13.087], [-1.975, 4.739, -13.029], [1.084, 1.107, -12.938], [-4.16, 2.79, -12.762], [-0.05, 6.446, -12.801], [0.617, 3.938, -12.746], [-1.407, 2.144, -12.675], [-4.571, 5.386, -12.695], [5.12, 4.866, -12.624], [3.136, 5.369, -10.326], [-3.082, 5.36, -10.324], [1.564, 2.688, -10.333], [-0.012, 5.37, -10.304], [6.162, 5.378, -10.257], [-4.647, 2.695, -10.242], [-1.545, 2.665, -10.183], [-6.228, 3.578, -9.709], [3.117, 3.574, -9.692], [1.553, 6.27, -9.698], [0.015, 3.578, -9.666], [-1.548, 6.274, -9.658], [-1.569, 0.887, -9.592], [-3.097, 3.58, -9.643], [3.11, 3.58, -7.784], [-6.221, 3.582, -7.774], [1.554, 6.264, -7.781], [-1.562, 0.884, -7.722], [-1.552, 6.268, -7.762], [0.01, 3.581, -7.76], [-3.103, 3.588, -7.746], [1.56, 2.68, -7.18], [-4.664, 2.683, -7.188], [0.005, -0.008, -7.164], [0.003, 5.373, -7.175], [-1.548, 2.69, -7.162], [3.093, 5.366, -7.163], [-3.107, 5.38, -7.167], [-4.662, 2.685, -5.277], [-3.108, 5.379, -5.27], [-1.551, 2.689, -5.265], [0.002, 5.376, -5.273], [0.004, -0.006, -5.266], [1.556, 2.684, -5.275], [3.1, 5.372, -5.268], [-6.21, 3.584, -4.681], [3.104, 3.582, -4.677], [-3.108, 3.583, -4.684], [-1.552, 6.271, -4.68], [-1.554, 0.892, -4.683], [0.004, 3.583, -4.681], [1.551, 6.275, -4.68], [-6.212, 3.586, -2.781], [3.106, 3.586, -2.781], [-3.106, 3.586, -2.781], [-1.553, 6.276, -2.781], [-1.553, 0.897, -2.781], [0.0, 3.586, -2.781], [1.553, 6.276, -2.781], [-4.659, 2.69, -2.193], [-3.106, 5.38, -2.193], [-1.553, 2.69, -2.193], [0.0, 5.38, -2.193], [0.0, 0.0, -2.193], [1.553, 2.69, -2.193], [3.106, 5.38, -2.193], [-4.659, 2.69, -0.294], [-3.106, 5.38, -0.294], [-1.553, 2.69, -0.294], [0.0, 5.38, -0.294], [0.0, 0.0, -0.294], [1.553, 2.69, -0.294], [3.106, 5.38, -0.294], [-6.212, 3.586, 0.294], [3.106, 3.586, 0.294], [-3.106, 3.586, 0.294], [-1.553, 6.276, 0.294], [-1.553, 0.897, 0.294], [0.0, 3.586, 0.294], [1.553, 6.276, 0.294], [-6.212, 3.586, 2.193], [3.106, 3.586, 2.193], [-3.106, 3.586, 2.193], [-1.553, 6.276, 2.193], [-1.553, 0.897, 2.193], [0.0, 3.586, 2.193], [1.553, 6.276, 2.193], [-4.659, 2.69, 2.781], [-3.106, 5.38, 2.781], [-1.553, 2.69, 2.781], [0.0, 5.38, 2.781], [0.0, 0.0, 2.781], [1.553, 2.69, 2.781], [3.106, 5.38, 2.781], [-4.659, 2.694, 4.68], [-3.112, 5.381, 4.671], [-1.553, 2.691, 4.683], [-0.003, 5.382, 4.69], [-0.004, 0.0, 4.678], [1.55, 2.687, 4.674], [3.102, 5.379, 4.688], [-6.216, 3.587, 5.267], [3.101, 3.577, 5.272], [-3.106, 3.595, 5.271], [-1.568, 6.277, 5.27], [-1.553, 0.897, 5.268], [0.005, 3.582, 5.274], [1.55, 6.286, 5.272], [-1.551, 0.892, 7.168], [1.549, 6.296, 7.177], [-1.579, 6.279, 7.169], [-6.213, 3.591, 7.163], [0.006, 3.576, 7.177], [-3.109, 3.607, 7.17], [3.096, 3.566, 7.172], [-0.02, 5.384, 7.704], [3.102, 5.361, 7.713], [-1.566, 2.693, 7.742], [-4.658, 2.727, 7.761], [-7.754, 2.689, 7.765], [1.557, 2.672, 7.806], [-3.122, 5.385, 7.825], [-0.03, 5.403, 9.575], [3.094, 5.352, 9.593], [-1.569, 2.688, 9.633], [-1.536, 8.058, 9.673], [-4.66, 2.747, 9.674], [1.567, 2.644, 9.741], [-3.146, 5.388, 9.766], [1.549, 6.31, 10.008], [0.006, 3.592, 10.112], [-1.556, 0.876, 10.113], [-1.566, 6.271, 10.259], [-3.088, 3.578, 10.34], [-6.225, 3.541, 10.4], [3.062, 3.622, 10.373], [1.46, 6.338, 11.968], [-0.052, 3.976, 12.01], [-1.875, 0.838, 12.064], [-1.418, 6.154, 12.235], [-2.634, 3.371, 12.296], [2.708, 4.223, 12.306], [-6.368, 2.844, 12.363], [4.875, 4.849, 14.229], [2.737, 2.839, 14.258], [-4.507, 2.975, 14.21], [-2.541, 4.927, 14.217], [0.604, 1.33, 14.345], [-0.251, 6.578, 14.358], [-1.94, 2.123, 14.352], [2.262, 5.594, 14.396], [0.16, 3.856, 14.456], [-1.64, 7.036, 16.501], [1.493, 3.439, 16.523], [-3.234, 2.556, 16.512], [-5.794, 3.449, 16.502], [3.568, 5.223, 16.521], [-1.198, 4.357, 16.49], [-0.632, 1.659, 16.541], [0.947, 6.109, 16.557], [-3.718, 5.254, 16.547], [-1.667, 0.764, 18.73], [-0.123, 5.224, 18.711], [-4.769, 4.336, 18.718], [-4.231, 1.644, 18.725], [-2.675, 6.144, 18.723], [0.431, 2.549, 18.716], [-6.821, 2.545, 18.705], [2.49, 4.344, 18.718], [-2.179, 3.449, 18.714], [-0.37, 6.582, 20.911], [2.731, 2.996, 20.921], [-1.92, 2.101, 20.924], [0.686, 1.205, 20.919], [2.24, 5.681, 20.924], [-2.426, 4.794, 20.913], [-4.502, 2.997, 20.914], [4.814, 4.795, 20.921], [0.16, 3.887, 20.915], [-1.669, 7.026, 23.12], [1.442, 3.447, 23.138], [-3.225, 2.54, 23.114], [-5.778, 3.451, 23.13], [3.529, 5.246, 23.144], [-1.128, 4.348, 23.102], [-0.623, 1.648, 23.099], [0.932, 6.145, 23.099], [-3.722, 5.235, 23.094]]}}, {"contact_face": "(0001)", "contact_strains_percent": [-2.5, -2.5], "area_angstrom2": 75.2, "formula": "Al81Ge54N81V28", "electron_barrier_eV": 2.74, "hole_barrier_eV": 2.87, "interface_energy_J_per_m2": 2.39, "rough_electron_barrier_at_the_opposite_face_eV": 2.57, "k_mesh": [4, 4, 1], "largest_force_eV_per_angstrom": 0.05, "relaxation_settled": true, "thickest_mixed_layer_angstrom": 0.0, "contact_atoms": 82, "contact_atoms_over_3.6_angstrom_from_the_semiconductors": 60, "structure_from_the_learned_potential": {"lattice_angstrom": [[9.318, 0.0, 0.0], [4.659, 8.069, 0.0], [0.784, -2.062, 38.354]], "species": ["Ge", "Ge", "Ge", "Ge", "Ge", "Ge", "Ge", "Ge", "V", "V", "V", "V", "V", "V", "V", "V", "Ge", "Ge", "Ge", "Ge", "Ge", "Ge", "Ge", "Ge", "Al", "Al", "Al", "Al", "Al", "Al", "Al", "Al", "Al", "N", "N", "N", "N", "N", "N", "N", "N", "N", "Al", "Al", "Al", "Al", "Al", "Al", "Al", "Al", "Al", "N", "N", "N", "N", "N", "N", "N", "N", "N", "Al", "Al", "Al", "Al", "Al", "Al", "Al", "Al", "Al", "N", "N", "N", "N", "N", "N", "N", "N", "N", "Al", "Al", "Al", "Al", "Al", "Al", "Al", "Al", "Al", "N", "N", "N", "N", "N", "N", "N", "N", "N", "Al", "Al", "Al", "Al", "Al", "Al", "Al", "Al", "Al", "N", "N", "N", "N", "N", "N", "N", "N", "N", "Al", "Al", "Al", "Al", "Al", "Al", "Al", "Al", "Al", "N", "N", "N", "N", "N", "N", "N", "N", "N", "Al", "Al", "Al", "Al", "Al", "Al", "Al", "Al", "Al", "N", "N", "N", "N", "N", "N", "N", "N", "N", "Al", "Al", "Al", "Al", "Al", "Al", "Al", "Al", "Al", "N", "N", "N", "N", "N", "N", "N", "N", "N", "Al", "Al", "Al", "Al", "Al", "Al", "Al", "Al", "Al", "N", "N", "N", "N", "N", "N", "N", "N", "N", "Ge", "Ge", "Ge", "Ge", "V", "Ge", "V", "V", "V", "Ge", "Ge", "Ge", "Ge", "Ge", "Ge", "Ge", "Ge", "V", "Ge", "V", "V", "V", "Ge", "Ge", "Ge", "Ge", "Ge", "Ge", "Ge", "Ge", "V", "V", "V", "V", "Ge", "Ge", "Ge", "Ge", "Ge", "Ge", "Ge", "Ge", "V", "V", "V", "V", "Ge", "Ge", "Ge", "Ge", "Ge", "Ge", "Ge", "Ge", "V", "V", "V", "V"], "cartesian_positions_angstrom": [[4.97, 6.112, -15.062], [7.392, 4.707, -15.056], [5.033, 0.697, -15.026], [9.652, 6.083, -15.01], [7.327, 2.054, -15.016], [2.716, 4.726, -14.99], [0.385, 0.691, -14.997], [2.653, 2.056, -14.997], [11.997, 7.433, -15.041], [7.333, 7.42, -15.043], [5.021, 3.403, -15.039], [9.68, 3.39, -15.005], [6.18, 5.407, -13.082], [3.861, 1.366, -12.958], [10.838, 5.418, -12.931], [8.5, 1.367, -12.937], [10.872, 8.072, -12.804], [6.146, 2.711, -12.747], [8.494, 6.786, -12.742], [10.807, 2.742, -12.726], [13.151, 6.768, -12.723], [6.227, 8.072, -12.698], [8.492, 4.066, -12.686], [3.899, 4.031, -12.693], [6.214, 5.379, -10.326], [9.324, -0.001, -10.271], [12.428, 5.371, -10.273], [3.093, -0.005, -10.272], [4.655, 2.707, -10.273], [9.312, 5.356, -10.252], [7.782, 2.706, -10.253], [10.879, 8.065, -10.23], [10.865, 2.694, -10.166], [4.66, 6.275, -9.688], [4.655, 0.901, -9.709], [7.769, 6.269, -9.677], [6.22, 3.588, -9.677], [7.774, 0.907, -9.696], [10.867, 6.264, -9.696], [1.551, 0.889, -9.65], [3.11, 3.592, -9.646], [9.315, 3.588, -9.616], [4.662, 6.274, -7.754], [7.763, 6.274, -7.75], [6.213, 3.59, -7.75], [4.652, 0.902, -7.754], [7.772, 0.902, -7.743], [10.87, 6.267, -7.743], [1.553, 0.888, -7.727], [3.114, 3.591, -7.725], [9.312, 3.59, -7.706], [10.871, 8.069, -7.207], [6.211, 5.38, -7.179], [7.77, 8.066, -7.18], [4.664, 2.687, -7.179], [4.655, 8.065, -7.179], [12.425, 5.385, -7.178], [1.556, 2.687, -7.175], [7.759, 2.687, -7.171], [9.318, 5.386, -7.171], [-0.001, -0.003, -5.262], [10.873, 2.688, -5.258], [12.426, 5.382, -5.262], [7.768, 8.067, -5.264], [4.663, 2.688, -5.263], [6.212, 5.38, -5.264], [10.871, 8.07, -5.272], [7.761, 2.688, -5.258], [9.318, 5.383, -5.258], [7.763, 0.894, -4.691], [9.318, 3.586, -4.69], [10.872, 6.279, -4.691], [1.553, 0.894, -4.69], [3.108, 3.586, -4.69], [4.66, 6.275, -4.687], [4.661, 0.895, -4.692], [6.211, 3.587, -4.686], [7.764, 6.276, -4.687], [7.765, 0.897, -2.781], [9.318, 3.586, -2.781], [10.871, 6.276, -2.781], [1.553, 0.897, -2.781], [3.106, 3.586, -2.781], [4.659, 6.276, -2.781], [4.659, 0.897, -2.781], [6.212, 3.586, -2.781], [7.765, 6.276, -2.781], [0.0, 0.0, -2.193], [10.871, 2.69, -2.193], [12.424, 5.38, -2.193], [7.765, 8.069, -2.193], [4.659, 2.69, -2.193], [6.212, 5.38, -2.193], [10.871, 8.069, -2.193], [7.765, 2.69, -2.193], [9.318, 5.38, -2.193], [0.0, 0.0, -0.294], [10.871, 2.69, -0.294], [12.424, 5.38, -0.294], [7.765, 8.069, -0.294], [4.659, 2.69, -0.294], [6.212, 5.38, -0.294], [10.871, 8.069, -0.294], [7.765, 2.69, -0.294], [9.318, 5.38, -0.294], [7.765, 0.897, 0.294], [9.318, 3.586, 0.294], [10.871, 6.276, 0.294], [1.553, 0.897, 0.294], [3.106, 3.586, 0.294], [4.659, 6.276, 0.294], [4.659, 0.897, 0.294], [6.212, 3.586, 0.294], [7.765, 6.276, 0.294], [7.765, 0.897, 2.193], [9.318, 3.586, 2.193], [10.871, 6.276, 2.193], [1.553, 0.897, 2.193], [3.106, 3.586, 2.193], [4.659, 6.276, 2.193], [4.659, 0.897, 2.193], [6.212, 3.586, 2.193], [7.765, 6.276, 2.193], [0.0, 0.0, 2.781], [10.871, 2.69, 2.781], [12.424, 5.38, 2.781], [7.765, 8.069, 2.781], [4.659, 2.69, 2.781], [6.212, 5.38, 2.781], [10.871, 8.069, 2.781], [7.765, 2.69, 2.781], [9.318, 5.38, 2.781], [0.0, -0.001, 4.68], [10.876, 2.69, 4.677], [12.425, 5.379, 4.67], [7.768, 8.069, 4.676], [4.66, 2.691, 4.675], [6.212, 5.379, 4.672], [10.87, 8.068, 4.673], [7.76, 2.69, 4.675], [9.319, 5.381, 4.675], [7.756, 0.894, 5.275], [9.316, 3.587, 5.261], [10.876, 6.275, 5.29], [1.558, 0.894, 5.272], [3.114, 3.593, 5.285], [4.657, 6.268, 5.278], [4.663, 0.899, 5.287], [6.206, 3.59, 5.284], [7.762, 6.273, 5.283], [9.315, 3.584, 7.14], [1.567, 0.895, 7.162], [7.747, 0.893, 7.162], [4.654, 6.267, 7.164], [7.76, 6.274, 7.173], [4.664, 0.9, 7.178], [6.201, 3.596, 7.176], [3.116, 3.599, 7.178], [10.88, 6.272, 7.181], [13.97, 8.063, 7.718], [10.875, 2.702, 7.722], [7.756, 2.694, 7.741], [9.321, 5.376, 7.76], [7.787, 8.061, 7.78], [4.66, 2.693, 7.818], [6.2, 5.386, 7.816], [10.858, 8.056, 7.821], [3.114, 5.385, 7.843], [4.662, 8.053, 9.571], [10.877, 2.713, 9.59], [7.753, 2.714, 9.616], [9.314, 5.337, 9.627], [7.801, 8.063, 9.668], [4.661, 2.717, 9.718], [10.839, 8.054, 9.718], [6.184, 5.394, 9.72], [3.141, 5.381, 9.759], [1.568, 0.892, 10.058], [7.756, 0.887, 10.146], [9.317, 3.552, 10.198], [7.78, 6.269, 10.244], [10.852, 6.248, 10.332], [6.242, 3.59, 10.327], [3.071, 3.564, 10.327], [4.655, 0.908, 10.353], [4.666, 6.358, 10.388], [1.417, 1.12, 11.98], [7.968, 1.176, 12.043], [7.885, 5.712, 12.13], [10.687, 5.617, 12.163], [9.316, 3.442, 12.253], [4.786, 1.511, 12.291], [2.581, 3.328, 12.366], [6.72, 3.411, 12.377], [4.722, 7.127, 12.441], [4.634, 4.686, 12.58], [10.449, 8.056, 14.336], [8.182, 6.814, 14.355], [10.454, 2.62, 14.427], [12.691, 6.693, 14.454], [5.887, 8.02, 14.46], [8.124, 4.062, 14.464], [5.79, 2.645, 14.587], [8.102, 1.319, 14.563], [3.452, 4.019, 14.622], [3.481, 1.34, 14.627], [10.463, 5.368, 14.61], [5.837, 5.365, 14.636], [12.785, 8.029, 16.682], [10.444, 3.997, 16.704], [8.131, 8.022, 16.728], [5.802, 4.014, 16.75], [3.47, 2.662, 16.769], [5.8, 6.737, 16.718], [8.135, 2.68, 16.693], [10.451, 6.758, 16.703], [1.137, 1.333, 16.705], [3.467, 5.37, 16.751], [5.796, 1.332, 16.768], [8.134, 5.367, 16.705], [2.301, 0.646, 18.923], [4.625, 4.687, 18.934], [6.977, 0.64, 18.913], [9.292, 4.684, 18.911], [9.295, 2.009, 18.908], [11.604, 6.044, 18.915], [4.635, 1.998, 18.948], [6.965, 6.042, 18.916], [2.297, 3.348, 18.93], [4.633, 7.382, 18.923], [6.965, 3.343, 18.921], [9.288, 7.381, 18.941], [10.454, 2.671, 21.132], [12.782, 6.712, 21.126], [5.805, 2.68, 21.128], [8.124, 6.717, 21.137], [5.798, 8.043, 21.144], [3.46, 4.004, 21.141], [10.459, 8.052, 21.128], [8.13, 4.014, 21.119], [8.131, 1.325, 21.099], [10.455, 5.361, 21.117], [3.465, 1.329, 21.124], [5.794, 5.372, 21.101]]}, "structure_relaxed_in_r2scan": {"lattice_angstrom": [[9.318, 0.0, 0.0], [4.659, 8.069, 0.0], [0.899, -2.171, 38.428]], "species": ["Ge", "Ge", "Ge", "Ge", "Ge", "Ge", "Ge", "Ge", "V", "V", "V", "V", "V", "V", "V", "V", "Ge", "Ge", "Ge", "Ge", "Ge", "Ge", "Ge", "Ge", "Al", "Al", "Al", "Al", "Al", "Al", "Al", "Al", "Al", "N", "N", "N", "N", "N", "N", "N", "N", "N", "Al", "Al", "Al", "Al", "Al", "Al", "Al", "Al", "Al", "N", "N", "N", "N", "N", "N", "N", "N", "N", "Al", "Al", "Al", "Al", "Al", "Al", "Al", "Al", "Al", "N", "N", "N", "N", "N", "N", "N", "N", "N", "Al", "Al", "Al", "Al", "Al", "Al", "Al", "Al", "Al", "N", "N", "N", "N", "N", "N", "N", "N", "N", "Al", "Al", "Al", "Al", "Al", "Al", "Al", "Al", "Al", "N", "N", "N", "N", "N", "N", "N", "N", "N", "Al", "Al", "Al", "Al", "Al", "Al", "Al", "Al", "Al", "N", "N", "N", "N", "N", "N", "N", "N", "N", "Al", "Al", "Al", "Al", "Al", "Al", "Al", "Al", "Al", "N", "N", "N", "N", "N", "N", "N", "N", "N", "Al", "Al", "Al", "Al", "Al", "Al", "Al", "Al", "Al", "N", "N", "N", "N", "N", "N", "N", "N", "N", "Al", "Al", "Al", "Al", "Al", "Al", "Al", "Al", "Al", "N", "N", "N", "N", "N", "N", "N", "N", "N", "Ge", "Ge", "Ge", "Ge", "V", "Ge", "V", "V", "V", "Ge", "Ge", "Ge", "Ge", "Ge", "Ge", "Ge", "Ge", "V", "Ge", "V", "V", "V", "Ge", "Ge", "Ge", "Ge", "Ge", "Ge", "Ge", "Ge", "V", "V", "V", "V", "Ge", "Ge", "Ge", "Ge", "Ge", "Ge", "Ge", "Ge", "V", "V", "V", "V", "Ge", "Ge", "Ge", "Ge", "Ge", "Ge", "Ge", "Ge", "V", "V", "V", "V"], "cartesian_positions_angstrom": [[4.844, 6.212, -15.094], [7.276, 4.795, -15.085], [4.936, 0.786, -15.086], [9.533, 6.171, -15.046], [7.207, 2.151, -15.038], [2.62, 4.821, -14.992], [0.279, 0.787, -15.002], [2.515, 2.171, -15.022], [11.873, 7.528, -15.081], [7.221, 7.527, -15.085], [4.892, 3.505, -15.078], [9.561, 3.496, -14.918], [6.069, 5.503, -13.124], [3.751, 1.443, -13.046], [10.722, 5.543, -12.943], [8.368, 1.449, -12.94], [10.742, 8.184, -12.805], [6.024, 2.797, -12.785], [8.392, 6.894, -12.81], [10.704, 2.818, -12.629], [13.036, 6.864, -12.788], [6.149, 8.11, -12.677], [8.324, 4.214, -12.542], [3.856, 4.14, -12.631], [6.216, 5.372, -10.382], [9.332, 0.004, -10.304], [12.42, 5.349, -10.3], [3.091, -0.013, -10.299], [4.659, 2.71, -10.298], [9.318, 5.31, -10.257], [7.821, 2.719, -10.27], [10.89, 8.057, -10.254], [10.859, 2.69, -10.159], [4.651, 6.275, -9.704], [4.662, 0.894, -9.719], [7.779, 6.263, -9.686], [6.231, 3.579, -9.684], [7.779, 0.903, -9.696], [10.869, 6.258, -9.696], [1.558, 0.882, -9.636], [3.113, 3.576, -9.625], [9.331, 3.574, -9.543], [4.665, 6.269, -7.792], [7.77, 6.266, -7.782], [6.223, 3.584, -7.781], [4.66, 0.894, -7.785], [7.779, 0.899, -7.768], [10.874, 6.26, -7.767], [1.56, 0.883, -7.742], [3.118, 3.58, -7.737], [9.323, 3.58, -7.688], [10.877, 8.064, -7.202], [6.214, 5.377, -7.182], [7.778, 8.059, -7.178], [4.674, 2.68, -7.176], [4.661, 8.059, -7.175], [12.43, 5.379, -7.174], [1.569, 2.676, -7.143], [7.76, 2.679, -7.154], [9.323, 5.385, -7.156], [0.002, -0.008, -5.272], [10.88, 2.682, -5.253], [12.43, 5.38, -5.272], [7.772, 8.063, -5.274], [4.668, 2.684, -5.274], [6.214, 5.377, -5.278], [10.874, 8.066, -5.284], [7.761, 2.683, -5.261], [9.32, 5.384, -5.262], [7.766, 0.889, -4.682], [9.32, 3.584, -4.681], [10.876, 6.277, -4.683], [1.557, 0.887, -4.68], [3.114, 3.585, -4.681], [4.663, 6.273, -4.681], [4.665, 0.892, -4.685], [6.214, 3.586, -4.679], [7.765, 6.274, -4.68], [7.765, 0.897, -2.781], [9.318, 3.586, -2.781], [10.871, 6.276, -2.781], [1.553, 0.897, -2.781], [3.106, 3.586, -2.781], [4.659, 6.276, -2.781], [4.659, 0.897, -2.781], [6.212, 3.586, -2.781], [7.765, 6.276, -2.781], [0.0, 0.0, -2.193], [10.871, 2.69, -2.193], [12.424, 5.38, -2.193], [7.765, 8.069, -2.193], [4.659, 2.69, -2.193], [6.212, 5.38, -2.193], [10.871, 8.069, -2.193], [7.765, 2.69, -2.193], [9.318, 5.38, -2.193], [0.0, 0.0, -0.294], [10.871, 2.69, -0.294], [12.424, 5.38, -0.294], [7.765, 8.069, -0.294], [4.659, 2.69, -0.294], [6.212, 5.38, -0.294], [10.871, 8.069, -0.294], [7.765, 2.69, -0.294], [9.318, 5.38, -0.294], [7.765, 0.897, 0.294], [9.318, 3.586, 0.294], [10.871, 6.276, 0.294], [1.553, 0.897, 0.294], [3.106, 3.586, 0.294], [4.659, 6.276, 0.294], [4.659, 0.897, 0.294], [6.212, 3.586, 0.294], [7.765, 6.276, 0.294], [7.765, 0.897, 2.193], [9.318, 3.586, 2.193], [10.871, 6.276, 2.193], [1.553, 0.897, 2.193], [3.106, 3.586, 2.193], [4.659, 6.276, 2.193], [4.659, 0.897, 2.193], [6.212, 3.586, 2.193], [7.765, 6.276, 2.193], [0.0, 0.0, 2.781], [10.871, 2.69, 2.781], [12.424, 5.38, 2.781], [7.765, 8.069, 2.781], [4.659, 2.69, 2.781], [6.212, 5.38, 2.781], [10.871, 8.069, 2.781], [7.765, 2.69, 2.781], [9.318, 5.38, 2.781], [0.001, 0.001, 4.688], [10.876, 2.691, 4.685], [12.425, 5.38, 4.677], [7.768, 8.07, 4.683], [4.66, 2.694, 4.681], [6.211, 5.381, 4.679], [10.87, 8.069, 4.68], [7.759, 2.692, 4.683], [9.318, 5.381, 4.682], [7.758, 0.896, 5.265], [9.316, 3.588, 5.252], [10.876, 6.276, 5.277], [1.56, 0.896, 5.264], [3.114, 3.594, 5.275], [4.657, 6.271, 5.269], [4.664, 0.902, 5.276], [6.206, 3.593, 5.276], [7.763, 6.275, 5.272], [9.315, 3.585, 7.144], [1.571, 0.897, 7.168], [7.749, 0.898, 7.165], [4.656, 6.27, 7.168], [7.762, 6.276, 7.175], [4.666, 0.903, 7.179], [6.202, 3.599, 7.181], [3.116, 3.599, 7.179], [10.88, 6.272, 7.18], [13.973, 8.069, 7.696], [10.875, 2.703, 7.706], [7.757, 2.698, 7.722], [9.321, 5.376, 7.742], [7.79, 8.063, 7.759], [4.658, 2.696, 7.796], [6.204, 5.391, 7.791], [10.86, 8.057, 7.789], [3.113, 5.385, 7.815], [4.666, 8.062, 9.568], [10.873, 2.711, 9.595], [7.754, 2.723, 9.621], [9.316, 5.332, 9.626], [7.808, 8.069, 9.668], [4.666, 2.721, 9.72], [10.842, 8.059, 9.702], [6.185, 5.398, 9.718], [3.139, 5.376, 9.753], [1.578, 0.895, 10.032], [7.759, 0.898, 10.097], [9.32, 3.555, 10.178], [7.786, 6.273, 10.222], [10.851, 6.251, 10.284], [6.242, 3.602, 10.287], [3.064, 3.561, 10.306], [4.666, 0.915, 10.318], [4.661, 6.364, 10.325], [1.384, 1.067, 11.972], [7.943, 1.13, 12.015], [7.894, 5.699, 12.112], [10.715, 5.646, 12.139], [9.314, 3.438, 12.277], [4.827, 1.527, 12.296], [2.537, 3.367, 12.344], [6.736, 3.395, 12.388], [4.638, 7.056, 12.387], [4.629, 4.635, 12.614], [10.438, 8.033, 14.397], [8.172, 6.806, 14.353], [10.445, 2.593, 14.42], [12.669, 6.682, 14.444], [5.838, 7.963, 14.419], [8.118, 4.066, 14.454], [5.785, 2.612, 14.58], [8.103, 1.295, 14.589], [3.424, 3.99, 14.621], [3.463, 1.331, 14.589], [10.443, 5.377, 14.618], [5.817, 5.349, 14.644], [12.772, 8.006, 16.7], [10.435, 3.976, 16.713], [8.113, 8.013, 16.724], [5.775, 3.989, 16.761], [3.468, 2.643, 16.775], [5.794, 6.733, 16.733], [8.123, 2.683, 16.705], [10.439, 6.738, 16.735], [1.121, 1.317, 16.696], [3.46, 5.35, 16.753], [5.792, 1.308, 16.772], [8.122, 5.366, 16.689], [2.29, 0.636, 18.941], [4.619, 4.672, 18.962], [6.97, 0.631, 18.936], [9.282, 4.671, 18.931], [9.288, 1.996, 18.93], [11.607, 6.032, 18.939], [4.633, 1.993, 18.97], [6.958, 6.031, 18.94], [2.289, 3.336, 18.946], [4.629, 7.368, 18.943], [6.961, 3.332, 18.938], [9.281, 7.374, 18.964], [10.45, 2.646, 21.179], [12.783, 6.709, 21.162], [5.803, 2.676, 21.162], [8.118, 6.717, 21.173], [5.79, 8.044, 21.203], [3.455, 3.983, 21.182], [10.448, 8.043, 21.162], [8.126, 3.999, 21.159], [8.122, 1.313, 21.135], [10.45, 5.347, 21.14], [3.46, 1.319, 21.155], [5.784, 5.371, 21.141]]}}], "notes_on_the_results": {"notes": ["the search could add or remove atoms at the chemical potentials given, as if from a reservoir, and the interface energy includes what that gained; had the two crystals been their only source, with pure elements left over, the same cells would give 2.36 J/m², or less if those elements reacted in turn"]}, "run_times": ["structure search with the learned potential PET-MAD, 3 runs (196 to 244 atoms): 831 to 1,566 s each on 16 vCPUs (AMD EPYC).", "r²SCAN relaxation in our DFT code, 3 runs (196 to 244 atoms): 223 to 572 s each on 16 vCPUs (AMD EPYC).", "r²SCAN single point in our DFT code (204 atoms): 1,906 s on 16 vCPUs (AMD EPYC).", "r²SCAN single point in our DFT code (196 atoms): 265 s on 16 vCPUs (AMD EPYC).", "r²SCAN single point in our DFT code (244 atoms): 147 s on 60 vCPUs (Intel Xeon)."]}